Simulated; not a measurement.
{"formula": "Mn3B7O13Br", "space_group": "F-43c", "property": "phonon spectrum", "method": {"name": "harmonic phonons by finite displacements in r²SCAN+U", "program": "Our DFT code for the forces and phonopy 4.13 for the interpolation, with our own scripts for the force constants and sums", "known_error": "In our tests of r²SCAN, 11 of 136 crystals with a measured structure had an imaginary mode, and in 7 crystals whose lowest mode was at 20i to 73i cm⁻¹, VASP's lay within 9 cm⁻¹ of it."}, "notes": ["The force constants are from frozen waves at 4 distinct wavevectors, on a superlattice that is at least 17 Å across.", "Its magnetic state has less symmetry than its space group, as has any distortion that comes with it, which can split modes, and where it makes two kinds of one named point, the softer is listed.", "The LO–TO splitting is from Born charges and ε∞ found by perturbation theory in our DFT code with PBEsol+U, on the crystal as relaxed in PBEsol+U, with a U of 3.9 eV on Mn, so the longitudinal modes and the highest frequency are less sure than the rest.", "The zone's boundary is listed only where a wave doubles the cell.", "The dispersion's lines are in the reciprocal axes of the conventional cell, and run from Γ up to the wave that doubles the primitive cell. A point with * is interpolated, which is least sure for the lowest branches, and can make a real mode imaginary. At ζ = 0 the longitudinal modes have their shift for that direction. The moments make some equivalent directions unlike. Each line is only one of those, and its indices don't say which. Only the lowest and the highest modes are listed, and … stands for the rest.", "A negative frequency is an imaginary one.", "The remaining notes are on the crystal's structure and ground state.", "A real form can lie above another if it is made at high pressure or temperature. DFT can also misrank two forms, as r²SCAN puts rutile above anatase, and hcp Co above bcc.", "In our tests on oxides of divalent Mn or Ni, the gap in r²SCAN with a U was mostly too narrow, by up to 1.8 eV.", "r²SCAN+U can choose the wrong magnetic order, or give one to a crystal that really has none."], "caution": "Some of these results are doubtful; see the notes after them.", "values": {"has_imaginary_modes": true, "most_imaginary_frequency_cm-1": -46, "most_imaginary_at": "Γ", "highest_frequency_cm-1": 1270, "optical_frequencies_at_gamma_cm-1": [-46, -46, -45, 39, 39, 84, 84, 84, 101, 101, 101, 146, 161, 161, 161, 169, 169, 169, 194, 194, 194, 198, 198, 198, 220, 220, 222, 222, 222, 235, 235, 235, 281, 281, 281, 325, 325, 325, 329, 329, 329, 347, 360, 360, 360, 363, 390, 390, 390, 411, 411, 429, 429, 429, 458, 458, 467, 467, 467, 476, 476, 476, 502, 502, 502, 551, 551, 551, 565, 565, 565, 599, 599, 599, 611, 619, 619, 619, 620, 620, 630, 673, 673, 673, 676, 676, 676, 721, 747, 747, 799, 799, 799, 801, 801, 801, 864, 864, 875, 875, 875, 897, 934, 954, 954, 954, 959, 959, 959, 960, 960, 960, 962, 962, 962, 971, 971, 1051, 1051, 1051, 1063, 1064, 1064, 1064, 1083, 1083, 1083, 1133, 1133, 1133, 1138, 1138, 1166, 1166, 1166, 1182, 1223, 1223, 1236, 1236, 1236], "frequencies_at_zone_boundary_cm-1": {"X": [-45, -45, -28, 36, 83, 84, 84, 86, 86, 89, 89, 111, 114, 114, 123, 123, 139, 139, 163, 194, 194, 196, 201, 212, 214, 214, 233, 234, 238, 251, 251, 259, 264, 264, 267, 270, 281, 281, 282, 300, 300, 307, 314, 322, 322, 332, 356, 358, 358, 386, 386, 386, 394, 416, 421, 434, 434, 439, 439, 448, 476, 477, 477, 497, 505, 505, 505, 511, 538, 538, 541, 553, 556, 556, 556, 570, 608, 608, 619, 620, 624, 631, 636, 636, 649, 657, 657, 718, 718, 735, 755, 764, 773, 776, 783, 783, 814, 814, 840, 849, 855, 855, 856, 869, 885, 932, 941, 941, 956, 956, 959, 959, 962, 962, 962, 963, 966, 966, 967, 995, 1039, 1047, 1047, 1076, 1076, 1099, 1106, 1106, 1108, 1120, 1120, 1120, 1137, 1146, 1157, 1170, 1170, 1180, 1191, 1210, 1210, 1227, 1227, 1270], "L": [-20, -20, -20, -20, 81, 81, 81, 81, 81, 81, 101, 101, 129, 129, 129, 129, 172, 172, 172, 172, 181, 181, 197, 197, 213, 213, 213, 213, 218, 218, 253, 253, 263, 263, 263, 263, 292, 292, 292, 292, 319, 319, 326, 326, 332, 332, 332, 332, 392, 392, 392, 392, 398, 398, 434, 434, 451, 451, 451, 451, 472, 472, 472, 472, 501, 501, 519, 519, 519, 519, 562, 562, 568, 568, 568, 568, 610, 610, 616, 616, 616, 616, 633, 633, 659, 659, 697, 697, 697, 697, 771, 771, 776, 776, 776, 776, 827, 827, 827, 827, 840, 840, 909, 909, 909, 909, 909, 909, 959, 959, 959, 959, 960, 960, 967, 967, 967, 967, 997, 997, 1052, 1052, 1057, 1057, 1057, 1057, 1115, 1115, 1116, 1116, 1116, 1116, 1150, 1150, 1160, 1160, 1160, 1160, 1223, 1223, 1223, 1223, 1234, 1234]}, "dispersion_cm-1": {"(ζ, 0, 0)": {"ζ = 0": [-46, -46, -28, 0, 0, 0, 39, 39, 84, 84, 84, 101, 101, 102, 146, 161, 161, 161, 169, 169, 170, 194, 194, "…", 1166, 1166, 1182, 1223, 1223, 1228, 1236, 1236, 1236], "ζ = 1/12*": [-46, -46, -25, 11, 11, 21, 38, 39, 84, 84, 84, 101, 101, 102, 146, 160, 160, 162, "…", 1219, 1223, 1232, 1236, 1236, 1236], "ζ = 1/2*": [-46, -45, 15, 38, 56, 60, 60, 83, 84, 84, 86, 101, 101, 130, 144, 144, 149, "…", 1194, 1217, 1228, 1232, 1232, 1257], "ζ = 1": [-45, -45, -28, 36, 83, 84, 84, 86, 86, 89, 89, 111, 114, 114, 123, 123, 139, 139, 163, "…", 1191, 1210, 1210, 1227, 1227, 1270]}, "(ζ, ζ, 0)": {"ζ = 0": [-46, -46, -28, 0, 0, 0, 39, 39, 84, 84, 84, 101, 101, 102, 146, 161, 161, 161, 169, 169, 170, 194, 194, "…", 1166, 1166, 1182, 1223, 1223, 1228, 1236, 1236, 1236], "ζ = 1/2*": [-40, -21, -19, 27, 69, 76, 79, 84, 85, 86, 90, 108, 115, 123, 139, "…", 1218, 1221, 1225, 1243, 1243], "ζ = 1": [-45, -45, -28, 36, 83, 84, 84, 86, 86, 89, 89, 111, 114, 114, 123, 123, 139, 139, 163, "…", 1191, 1210, 1210, 1227, 1227, 1270]}, "(ζ, ζ, ζ)": {"ζ = 0": [-46, -46, -28, 0, 0, 0, 39, 39, 84, 84, 84, 101, 101, 102, 146, 161, 161, 161, 169, 169, 170, 194, 194, "…", 1166, 1166, 1182, 1223, 1223, 1228, 1236, 1236, 1236], "ζ = 1/4*": [-41, -40, 30, 30, 40, 56, 56, 82, 84, 84, 85, 106, 106, 123, 133, 151, 151, "…", 1174, 1222, 1222, 1231, 1231, 1231, 1235], "ζ = 1/2": [-20, -20, -18, -18, 80, 80, 81, 81, 82, 82, 102, 102, 129, 129, 129, 129, 171, 171, 172, 172, 181, 181, 197, 197, 213, 213, 213, 213, 218, 218, 253, 253, "…", 1116, 1116, 1116, 1116, 1150, 1150, 1160, 1160, 1160, 1160, 1223, 1223, 1223, 1223, 1234, 1234]}}, "density_of_states": {"bin_width_cm-1": 100, "percent_of_modes": [6, 8, 11, 9, 9, 8, 8, 5, 6, 11, 5, 8, 4], "percent_imaginary": 1.9}, "mean_frequency_cm-1": null, "zero_point_energy_meV_per_atom": null, "vibrational_entropy_J_per_K_mol_atoms": null, "isochoric_heat_capacity_J_per_K_mol_atoms": null}, "structure": {"cell": {"a": 12.272}, "sites": [["Mn", "24c", 0, 0.25, 0.25], ["B", "24d", 0.25, 0, 0], ["B", "32e", 0.0796, 0.0796, 0.0796], ["O", "8a", 0, 0, 0], ["O", "96h", 0.0219, 0.0943, 0.1799], ["Br", "8b", 0.25, 0.25, 0.25]], "relaxed_in": "r²SCAN+U (U = 1.7 eV on Mn)", "starting_structure": "a calculated one from the Materials Project"}, "ground_state": {"method": "r²SCAN+U", "program": "our DFT code", "energy_above_hull_meV_per_atom": 8, "magnetic_order": "antiferromagnetic"}, "notes_on_the_results": {"notes": ["There are imaginary modes at 4 of the 4 wavevectors that were calculated. The lowest calculated mode is 46i cm⁻¹ at Γ. It has 80% of its kinetic energy on Mn and 16% on Br. Mn moves furthest. So the crystal would distort at 0 K, unless zero-point motion prevents it. Heat can make such a structure stable, which harmonic phonons can't show.", "The optical frequencies at Γ are without the shift of the longitudinal modes, which takes none above the highest.", "The sums over the modes don't count as values, since they need every mode to be real. With every imaginary mode, which is 1.9% of all, taken as a real one of the same size, the sums over the zone give a mean frequency of 596 cm⁻¹, a zero-point energy of 110.9 meV per atom, and at 298 K an entropy of 13.5 and a heat capacity of 13.8 J/(K·mol of atoms). The lowest gap in the spectrum runs from 1033 to 1039 cm⁻¹.", "The forces are those of its calculated antiferromagnetic order at 0 K.", "The remaining notes are on the crystal's structure and ground state.", "The crystal lies 8 meV per atom above another structure of this formula, one from the Materials Project in space group Pca2_1."]}, "run_times": {"this_property": ["Our DFT code, r²SCAN+U single point, 219 runs (spin-polarised): from 19 s (48 atoms, 32 k-points) to 2.0 min (96 atoms, 16 k-points) on 16 vCPUs, summing to 3.6 h.", "Our DFT code, PBEsol+U single point (48 atoms, 3×3×3 k-mesh, spin-polarised): 11 s on 16 vCPUs (AMD EPYC).", "Our DFT code, PBEsol+U relaxation, 2 runs (48 atoms, spin-polarised): 18 s (3×3×3 k-mesh, 6 steps) and 42 s (108 k-points, 2 steps) on 16 vCPUs (AMD EPYC).", "Our DFT code, PBEsol+U single point with band energies, 2 runs (48 atoms, 108 k-points, spin-polarised): 56 s (bands at 25 k-points) and 67 s (bands at 43 k-points) on 16 vCPUs (AMD EPYC).", "Our DFT code, PBEsol+U DFPT permittivity and Born charges with their ground state (48 atoms, 3×3×3 k-mesh, further k-points of its own for the field's response, spin-polarised): 3.6 min on 16 vCPUs (Intel Xeon).", "phonopy, phonon spectrum and thermal properties from given force constants (48 atoms): 22 s on 4 vCPUs (AMD EPYC).", "phonopy, phonon density of states from given force constants (48 atoms): 9 s on 4 vCPUs (AMD EPYC).", "phonopy, phonon dispersion from given force constants (48 atoms): 3 s on 4 vCPUs (AMD EPYC).", "Together these used 59 vCPU-hours."]}}